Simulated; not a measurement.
{"property": "capture of carriers at a defect's level", "host": "β-Si₃N₄", "formula": "Si3N4", "space_group": "P6_3/m", "defect": "an interstitial Ir", "symbol": "Ir_i", "level": "(+1/0)", "series": ["Capture at the levels of Ir_i in β-Si₃N₄", "Capture at the (+1/0) level of Ir_i in β-Si₃N₄, alone and with a neighbouring defect", "Capture at the (+1/0) level of interstitials in β-Si₃N₄", "Capture at the (+1/0) level of interstitial Ir, in several hosts"], "method": "Every value is calculated by DFT, and not measured, in our plane-wave PAW DFT code. Each is under its method's name: the screened hybrid HSE06; DD-r²SCAN, which is r²SCAN with a share of 1/ε∞ = 0.248 of unscreened exact exchange; the middle-range hybrid HISS; or plain r²SCAN, whose gap is too narrow. The cell has 168 sites, on r²SCAN's lattice, with one mean-value k-point and smooth cutoffs centred on 480 eV (HSE06 and HISS) and 570 eV (DD-r²SCAN and r²SCAN). Each charge's start came from a search of many sites, shapes and spins in r²SCAN and HSE06. HSE06 relaxed those starts. To find two states that a downhill path joins, one charge's structure is then given the other charge and relaxed. Each method relaxed both states at those spins, and followed each along the line through the minima, with closed shells kept unpolarised. Lower electronic states were searched for at both minima's structures, and not at the other points. The points take a looser SCF tolerance than the default, which moved a test's energy by under 0.2 meV. Where the carrier leaves its orbital on the defect, the difference of the two curves is extended as a straight line. Levels have Kumagai and Oba's correction (Phys. Rev. B 89, 195205), and count from that method's own band edges. The ions beyond the cell are added, as a second vibration that a point charge displaces, to the relaxation energies, Huang–Rhys factors, light, barriers and cross-sections. Cross-sections follow Alkauskas, Yan and Van de Walle (Phys. Rev. B 90, 075202), on each method's anharmonic curves. All take HSE06's electron–phonon coupling with the bands within 26 meV of the edge, uncorrected for the cell's charge, and a point charge's Sommerfeld factor at HSE06's harmonic mean mass. That analysis is by our own code. There is no spin–orbit coupling, dispersion term, vibrational entropy or narrowing of the gap by vibrations.", "lab_check": {"result": "This kind missed most of the marks that were set before it was compared with measurements. Only its levels passed. The figures are HSE06's, mostly for Si, Ge and GaN, and no gate oxide or silicon nitride was checked.", "levels": "Passed in HSE06 and DD-r²SCAN, and missed in the other two. 55 of 57 were found, and missed by 0.13 eV on average (10% of the gap), and by up to 0.67. DD-r²SCAN's missed by 0.13, HISS's by 0.18 and r²SCAN's by 0.28. Differences within a host missed by 0.14 eV, which is 90% of their mean size, though those over 0.2 eV had the right sign in 93% of pairs. The only three in oxides (Ga₂O₃ and ZnO) were all about 0.4 eV too shallow (34 to 71% of their depth). HSE06's gaps of GaN and AlN are 8% too narrow, and the other hybrids' 5 to 16% too wide. Oxides' gaps may be further off.", "relaxation_energies": "Missed. 20 were too large by 0.17 eV on average (53% of the measured mean), as an offset and not a factor, and the other hybrids' were larger still. In GaN about 0.07 eV of that comes from how the measured ones are defined. Changes within a host were good to 28%, and those over 0.1 eV had the right sign in 96% of pairs. Ten phonon energies were 37% too low, largely as they leave out the ions beyond the cell.", "light": "Missed. All 16 energies were too low, by 0.45 eV on average (17%; DD-r²SCAN's missed by 12% and HISS's by 11%) and by up to 1.3 in ZnO, though changes over 0.2 eV within a host all had the right sign. Ten widths in GaN were within 11% on average, but their order was unreliable.", "cross_sections": "Missed badly. 30 of 44 got a value. The 16 that release under three times their relaxation energy were off by a median factor of 10, and by up to 10⁵. The other 14 were off by a median factor of about 6,000, and by up to 10¹⁰ or more, nearly all too low, as were all 7 at attractive centres.", "barriers": "Missed. The cross-sections' own had a value for only 11, which missed by 0.02 eV on average, or as much as their size. Of the 16 classical barriers on the curves, 8 were under 0.1 eV, and the rest were 0.12 to 2.3 eV. So a high barrier or a small cross-section here doesn't show that the real capture is slow."}, "known_error": "A random sample, of 69 levels of 25 defects, was repeated in HSE06 in a cell about twice as large, at one k-point. In gaps over 2 eV the levels moved by 0.3% of the gap on average, the relaxation energies by 1.5% of their mean and the barriers by 5% of theirs. In narrower gaps those were 1.3%, 7% and 27%, the last mostly in a few cases. Cross-sections typically moved under twofold, but at worst by over 10⁵ (in Ge). By the later, fuller set of those repeats, about one in nine distances between the minima, and one in seven Huang–Rhys factors, moved by 10% or more. Searching 26 crossings in all coordinates changed their barriers by about 20% of their mean, and lowered 5 by over 0.1 eV. In a small cell, VASP's HSE06 repeated 172 sums of the two relaxation energies to 0.3% of their mean in the wider gaps, and to 0.5% in the narrower. In one more it ended in another electronic state, and was 55% higher. A barrier that rests on an extended curve is rough. Searching 47 defects again, with three times the random moves, found a state that was over 0.1 eV lower at 5 of their 154 stable charges (3%), all in oxides.", "definitions": "Q is the mass-weighted distance along the straight line from the higher charge's minimum (x = 0) to the lower's (x = 1). A charge's relaxation energy is its energy at the other's structure above its own minimum. Its phonon energy is from the cell's curvature along Q about that minimum, and its Huang–Rhys factor counts the phonons in its relaxation. A barrier on the curves is the least classical energy at which the two states meet, with the carrier at its band's edge. Tunnelling or a crossing off the line can make a real activation energy far lower, and a repulsive centre's field adds to it. Marcus's is (released − λ)²/4λ, for the mean relaxation energy λ, where the two are within twofold. A capture is inverted if it releases more than the final charge's relaxation energy. Light's energies are vertical ones, between the level and that band's edge. They're given where they lie in the gap and both charges keep the carrier on the defect, and don't show that it glows. A width is at half height, for a Gaussian. It takes one vibration along the line for all those in the cell, and so is narrower than they would give wherever soft and stiff ones both take part. A cross-section is for direct capture by many phonons alone, into one final structure, and is the coefficient over √(3kT/m), with the density-of-states mass. It leaves out capture through excited or hydrogen-like states, other vibrations, Auger capture and light, so a real one can be far larger. The carrier is taken to be in its band, though many oxides trap holes by themselves. A host's atom between the sites, with an empty site beside it, has sometimes just swung aside by about 1 Å, with its bonds whole. A small v is a vacancy.", "notes_with_values_in_HSE06_unless_they_name_another_method": ["Some of these results are doubtful; see the notes after them."], "band_gap_eV": {"HSE06": 5.77, "DD-r²SCAN": 6.95, "HISS": 6.62, "r²SCAN": 4.99}, "level_above_valence_band_eV": {"HSE06": 3.12, "DD-r²SCAN": 3.82, "HISS": 3.85, "r²SCAN": 2.46}, "distance_between_the_minima_u½Å": {"HSE06": 8.08, "DD-r²SCAN": 8.21, "HISS": 8.13, "r²SCAN": 8.3}, "longest_move_of_an_atom_Å": {"HSE06": 0.56, "DD-r²SCAN": 0.57, "HISS": 0.56, "r²SCAN": 0.57}, "part_of_each_relaxation_energy_from_ions_beyond_the_cell_eV": 0.21, "states": [{"charge": 1, "net_spin_μB": 2, "structure_in_HSE06": "One Ir lies between the sites, with 6 N at 2.46 Å and 6 Si at 2.81 Å. Only an atom's twelve nearest neighbours are counted, and others may be as near as the last.", "relaxation_energy_eV": {"HSE06": 1.57, "DD-r²SCAN": 1.65, "HISS": 1.66, "r²SCAN": 1.53}, "phonon_energy_meV": {"HSE06": 14, "DD-r²SCAN": 15, "HISS": 15, "r²SCAN": 14}, "Huang_Rhys_factor": {"HSE06": 96.0, "DD-r²SCAN": 100.0, "HISS": 99.0, "r²SCAN": 97.0}}, {"charge": 0, "net_spin_μB": 1, "structure_in_HSE06": "One Ir lies between the sites, with 4 N at 2.23 to 2.76 Å and 3 Si at 2.34 to 2.82 Å.", "relaxation_energy_eV": {"HSE06": 1.11, "DD-r²SCAN": 1.14, "HISS": 1.13, "r²SCAN": 1.12}, "phonon_energy_meV": {"HSE06": 15, "DD-r²SCAN": 15, "HISS": 15, "r²SCAN": 15}, "Huang_Rhys_factor": {"HSE06": 63.0, "DD-r²SCAN": 63.0, "HISS": 63.0, "r²SCAN": 63.0}}], "electron_capture": {"reaction": "Ir_i(+1) + e⁻ → Ir_i(0)", "centre": "attractive", "energy_released_eV": {"HSE06": 2.65, "DD-r²SCAN": 3.13, "HISS": 2.78, "r²SCAN": 2.53}, "barrier_on_the_curves_eV": {"HSE06": "not found, as the level stops moving", "DD-r²SCAN": "not found, as the level stops moving", "HISS": "not found, as the level stops moving", "r²SCAN": "not found, as the level stops moving"}, "Marcus's_barrier_eV": {"HSE06": 0.32, "DD-r²SCAN": 0.54, "HISS": 0.34, "r²SCAN": 0.27}, "emitted_light_eV": {"HSE06": 1.54, "DD-r²SCAN": 1.99, "HISS": 1.65, "r²SCAN": 1.41}, "its_width_at_0_K_eV": {"HSE06": 0.4, "DD-r²SCAN": 0.4, "HISS": 0.4, "r²SCAN": 0.4}, "absorbed_light_that_frees_the_carrier_eV": {"HSE06": 4.21, "DD-r²SCAN": 4.78, "HISS": 4.43, "r²SCAN": 4.07}, "no_cross_section": "The curves give none."}, "hole_capture": {"reaction": "Ir_i(0) + h⁺ → Ir_i(+1)", "centre": "neutral", "energy_released_eV": {"HSE06": 3.12, "DD-r²SCAN": 3.82, "HISS": 3.85, "r²SCAN": 2.46}, "barrier_rests_on_an_extended_curve_in": "HSE06, DD-r²SCAN, HISS and r²SCAN", "barrier_on_the_curves_eV": {"HSE06": 0.63, "DD-r²SCAN": 1.32, "HISS": 1.3, "r²SCAN": 0.23}, "Marcus's_barrier_eV": {"HSE06": 0.59, "DD-r²SCAN": 1.05, "HISS": 1.08, "r²SCAN": 0.24}, "emitted_light_eV": {"HSE06": 1.55, "DD-r²SCAN": 2.17, "HISS": 2.19, "r²SCAN": 0.92}, "its_width_at_0_K_eV": {"HSE06": 0.48, "DD-r²SCAN": 0.48, "HISS": 0.48, "r²SCAN": 0.47}, "absorbed_light_that_frees_the_carrier_eV": {"HSE06": 4.23, "DD-r²SCAN": 4.96, "HISS": 4.98, "r²SCAN": 3.58}, "doubts_on_the_cross_section": "The coupling is that of one of several orbitals of nearly the same energy, so the carrier's own may differ. With the coupling at Ir_i(0) instead, HSE06 gives 7.1e-23 cm².", "direct_multiphonon_cross_section_at_300_K_cm²": {"HSE06": 2.1e-19, "DD-r²SCAN": 2e-23, "HISS": 1.9e-23, "r²SCAN": 2.4e-16}, "its_range_among_the_hybrids_in_decades": 4.0}, "agreement_between_methods": {"the_level_lies": {"in the gap's upper half": "HSE06, DD-r²SCAN and HISS", "in the gap's lower half": "r²SCAN"}, "the_electron's_capture_is": {"inverted": "HSE06, DD-r²SCAN, HISS and r²SCAN"}, "the_hole's_capture_is": {"inverted": "HSE06, DD-r²SCAN, HISS and r²SCAN"}, "range_of_λ_among_the_hybrids_as_percent_of_its_mean": 4}, "atoms_in_HSE06": {"orbital_that_takes_the_carrier": "By Löwdin's projections at x = 0.4 and one k-point, which can make like atoms differ, it has 76% on Ir1 (mostly d) and 5% on N2 (mostly p), and 1% on the half of the atoms that is furthest from the defect.", "bonds_and_near_distances_that_change_most_Å_from_+1_to_0": ["N2–Ir1 2.458 → 2.966", "N3–Ir1 2.458 → 2.954", "Si1–Ir1 2.812 → 2.336", "N5–Ir1 2.458 → 2.761", "N1–Ir1 2.457 → 2.228", "N4–Ir1 2.458 → 2.244"], "columns": "atom | place at x = 0, in Å from the defect's middle | move to x = 1, in Å | moments at x = 0 and 1, in μB | Bader charges likewise", "nearest_atoms": ["Ir1 | 0.00 0.00 0.00 | -0.15 0.33 -0.42 | 1.52 0.77 | 0.38 -0.21", "N1 | -2.34 0.20 -0.73 | -0.02 -0.03 0.03 | 0.06 0.00 | -2.32 -2.31", "N2 | 2.34 -0.20 0.73 | 0.17 -0.03 0.04 | 0.06 0.00 | -2.32 -2.39", "N3 | -1.35 -1.92 0.73 | -0.06 -0.14 0.04 | 0.06 0.00 | -2.32 -2.39", "N4 | 1.35 1.92 -0.73 | 0.06 0.00 0.03 | 0.06 0.00 | -2.32 -2.28", "N5 | 0.99 -2.13 -0.73 | 0.02 -0.03 0.03 | 0.06 0.03 | -2.32 -2.37", "Si1 | -0.23 2.70 -0.75 | -0.03 -0.06 0.00 | 0.01 0.01 | 3.18 3.14", "N6 | -1.04 2.21 -2.20 | -0.09 0.14 -0.05 | 0.00 0.00 | -2.39 -2.38"]}, "curves_in_HSE06": {"columns": "x | Q in u½Å | the cell's energy in eV above its own minimum, of Ir_i(+1) | of Ir_i(0). Brackets mark a point that the curve leaves out, as one charge's electrons are changing their state there or before it, and a dash one that wasn't obtained.", "points": ["-1.13 | -9.16 | 2.612 | (2.843)", "-0.85 | -6.90 | 1.415 | (1.973)", "-0.58 | -4.69 | 0.622 | (1.468)", "-0.30 | -2.45 | 0.159 | 1.172", "0.00 | 0.00 | 0.000 | 0.903", "0.20 | 1.62 | 0.063 | 0.682", "0.40 | 3.23 | 0.241 | 0.438", "0.60 | 4.85 | 0.522 | 0.217", "0.80 | 6.46 | 0.897 | 0.060", "1.00 | 8.08 | 1.362 | 0.000", "1.31 | 10.60 | (2.072) | 0.192", "1.54 | 12.43 | – | 0.634", "1.77 | 14.31 | – | 1.424", "2.01 | 16.20 | – | 2.609"]}, "repeats": {"HSE06_in_84_sites_at_one_k_point": {"level_above_valence_band_eV": 3.13, "distance_u½Å": 7.89, "relaxation_energies_eV": [1.56, 1.11], "barriers_eV": {"electron": "not found, as the level stops moving"}, "sum_of_that_cell's_own_two_relaxation_energies_at_those_structures_eV": {"HSE06 in our DFT code": 2.167, "HSE06 in VASP 6.6.1, at 600 eV": 2.176, "the RPA on HSE06's orbitals, in our DFT code, for which one k-point is rough, above all in a narrow gap": 2.184}}, "HSE06_in_336_sites_at_one_k_point": {"level_above_valence_band_eV": 3.13, "distance_u½Å": 8.17, "relaxation_energies_eV": [1.57, 1.11], "barriers_eV": {"electron": "not found, as the level stops moving"}, "cross_sections_at_300_K_cm²": {"hole": 1.1e-19}}}, "host_crystal": {"primitive_cell_Å": ["0.0000 0.0000 -2.9061", "3.8027 -6.5865 0.0000", "-7.6055 0.0000 0.0000"], "supercell_matrix": [[0, 2, 1], [0, 1, -1], [-4, -1, 0]], "nearest_image_Å": 13.2, "means_over_directions_in_r²SCAN": {"optical_permittivity": 4.02, "static_permittivity": 7.75, "mean_longitudinal_optical_phonon_meV": 130}, "masses_of_one_band_and_valley_in_HSE06": {"electron": {"density_of_states": 0.71, "harmonic_mean": 0.47}, "hole": {"density_of_states": 1.0, "harmonic_mean": 0.96}}}, "notes_on_the_results": {"notes_with_values_in_HSE06_unless_they_name_another_method": ["When the lowest Ir_i(+1) was given an electron, it relaxed to a state 0.08 eV above the lowest Ir_i(0).", "In HSE06, DD-r²SCAN, HISS and r²SCAN the level stops moving along the line before it reaches the conduction band. An excited state, which an extended curve may follow, or other motions could still take it there, so this doesn't show that electrons are captured slowly."]}, "run_times": ["HSE06 relaxation and search for lower electronic states in our DFT code, 4 runs (169 atoms): 20 to 38 s each on one H200.", "HSE06 in our DFT code: both charges' relaxations, the points of both curves, and the searches for lower electronic states, 2 runs (169 to 337 atoms): 220 to 568 s each on one H200.", "HSE06 relaxation of the perfect supercell, and band edges in the primitive cell, in our DFT code, 3 runs (84 to 336 atoms): 14 to 27 s each on one H200.", "HSE06 electron–phonon couplings with the band edges in our DFT code, 2 runs (169 to 337 atoms): 118 to 428 s each on one H200.", "DD-r²SCAN in our DFT code: both charges' relaxations, the points of both curves, and the searches for lower electronic states (169 atoms): 303 s on one H200.", "DD-r²SCAN relaxation of the perfect supercell, and band edges in the primitive cell, in our DFT code (168 atoms): 15 s on one H200.", "HISS in our DFT code: both charges' relaxations, the points of both curves, and the searches for lower electronic states (169 atoms): 306 s on one H200.", "HISS relaxation of the perfect supercell, and band edges in the primitive cell, in our DFT code (168 atoms): 37 s on one H200.", "r²SCAN in our DFT code: both charges' relaxations, the points of both curves, and the searches for lower electronic states (169 atoms): 903 s on 32 vCPUs (AMD EPYC).", "r²SCAN relaxation of the perfect supercell, and band edges in the primitive cell, in our DFT code (168 atoms): 10 s on 32 vCPUs (AMD EPYC).", "HSE06 in our DFT code: both charges' relaxations, the points of both curves, and the searches for lower electronic states (85 atoms): 108 s on one H100.", "two points in the RPA on HSE06's orbitals in our DFT code, in the small cell (85 atoms): 190 s on one H100.", "two points in the RPA on HSE06's orbitals in our DFT code, in the small cell (85 atoms): 168 s on one H200."]}